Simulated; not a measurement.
{"formula": "C5H3BrN2S", "space_group": "P2_1/c", "property": "Bader charges", "method": {"name": "r²SCAN+rVV10, with Bader's analysis of the density", "program": "our DFT code", "known_error": "In our tests on over 100 crystals, our DFT code's and VASP's mean charges of an element differed by 0.01 e in the median, and by about 0.3 e at most, in perchlorates, where our DFT code's match a calculation with all the electrons."}, "notes": ["Sites are numbered by element in the order of the structure's list, and are given only where an element's atoms differ by 0.05 e or more.", "A Bader charge is not an oxidation state: in a salt it's usually smaller, and in an alloy it also counts how the atoms share the space.", "Our own script averages the atoms' charges, and gives any maximum of the density on a bond between two like atoms of a non-metal or metalloid to those atoms.", "The remaining notes are on the crystal's structure and ground state.", "In a crystal of molecules, the gap in r²SCAN+rVV10 was typically 35 to 45% narrower than by G₀W₀ in our tests."], "structure": {"cell": {"a": 3.827, "b": 16.929, "c": 10.028, "beta": 111.58}, "sites": [["C", "4e", 0.0738, 0.2307, 0.3712], ["C", "4e", 0.1382, 0.6512, 0.6131], ["C", "4e", 0.1424, 0.6659, 0.7498], ["C", "4e", 0.262, 0.5751, 0.5931], ["C", "4e", 0.3572, 0.5338, 0.7186], ["H", "4e", 0.0295, 0.2304, 0.0682], ["H", "4e", 0.1892, 0.1726, 0.4038], ["H", "4e", 0.2779, 0.5517, 0.4954], ["N", "4e", 0.0036, 0.2186, 0.9634], ["N", "4e", 0.0097, 0.7395, 0.7599], ["S", "4e", 0.3032, 0.5851, 0.8603], ["Br", "4e", 0.4655, 0.5703, 0.2527]], "relaxed_in": "r²SCAN+rVV10", "starting_structure": "a measured one from the Crystallography Open Database"}, "values": {"mean_charges_e": {"C": 0.32, "H": 0.26, "N": -1.31, "S": 0.29, "Br": -0.03}, "charges_of_unlike_sites_e": {"C1": 1.04, "C2": 0.46, "C3": 0.3, "C4": 0.06, "C5": -0.27, "H1": 0.54, "H2": 0.12, "H3": 0.11, "N1": -1.36, "N2": -1.26}, "mean_basin_volumes_Å3": {"C": 9.3, "H": 4.6, "N": 15.9, "S": 25.7, "Br": 33.1}}, "ground_state": {"method": "r²SCAN+rVV10", "program": "our DFT code", "energy_above_hull_meV_per_atom": 327, "magnetic_order": "none"}, "run_times": {"this_property": ["Our DFT code, r²SCAN+rVV10 single point with Bader charges (48 atoms, 72 k-points): 19 s on 16 vCPUs (AMD EPYC)."]}}